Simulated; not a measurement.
{"fragment": "HCO", "formula": "CHO", "covered_by": "PhMe*, 2 in the cell, or 1.1 a nm²", "abbreviations": {"PhMe": "toluene, C7H8"}, "face": "Mo(110)", "about": "Part of a network of reactions for the thermal atomic layer deposition of Mo on itself. The slab was cut from the crystal at rev-vdW-DF2's lattice (a = 3.149 Å), and is 6.7 Å thick, with its lowest 50% of atoms held. In rev-vdW-DF2's tests of this slab with Cl, CO and an adatom, a finer k-mesh than the energies' moved an energy of adsorption by up to 0.03 eV (1.5%), a wider cell (where the site was the same) by 0.02 eV (0.8%), and more held layers by 0.02 eV (0.9%), where the percentages are of those energies' mean size. ", "method": "Plane-wave PAW DFT in our DFT code. rev-vdW-DF2 made the structures and vibrations, from starts that learned potentials proposed, and r²SCAN+rVV10, optB88-vdW and RPBE are single points on those structures. optB88-vdW is close kin to rev-vdW-DF2, so their agreement shows little. RPBE has no dispersion, so it binds large fragments too weakly, to the slab and to each other. A star marks what is adsorbed. Energies are electronic, with no zero-point energy unless they say so. PET-MAD ran with D3 dispersion. The slab is Mo100, with its lowest 50 atoms held, in a cell of 1.75 nm² by 25 Å, with a dipole correction. Its k-mesh is 2×2 shifted for structures and 3×3 for energies, which are extrapolated from a Gaussian smearing of 0.2 eV. Each energy had a search for lower electronic states. rev-vdW-DF2's also tested for a magnet, and the other methods have spin only where it found one. In a bond or a structure the slab's atoms are marked (s) and the layer's (l), and z is from the slab's highest atom under the layer alone. Atoms count as bonded within 1.22 times the sum of their covalent radii plus 0.1 Å, and hollows of different stacking aren't told apart. Wavenumbers are with the slab held still, so by the reduced mass the stretch of a bond to one of its atoms is too low, by up to about half where that atom is much the lighter. The layer is held still too, so the stretch of a heavy atom's bond to one of its light atoms can be several times too low. The layer's copies are spectators, and whatever the equation names is added to them. Every structure has that same count, which stay whole on the slab but are arranged anew, and its energy is taken against the layer alone, as its own search arranged it, which needn't be the lowest way. What is added can squeeze the spectators into the rest of a small cell, which can cost more than on a wide face at this coverage. Only a metal atom that is added, bare or in a complex, may bond to spectators, and not if one of its ligands is their like. Any other bond to one counts as another species, and so as another step. Whether such a layer would form, or last at a process's temperature, isn't tested here.", "the_layer_alone_in_rev-vdW-DF2": {"copies_by_their_bonds": {"C to 1 Mo (×3); C to 2 Mo (×2); C to 3 Mo": 2}}, "known_errors": ["Against 9 binding energies of H, O and small molecules on Ru, Rh and Ir, derived from measurements, the mean absolute error was 0.33 eV (29% of the mean size) in rev-vdW-DF2, 0.49 (43%) in r²SCAN+rVV10, 0.33 (29%) in optB88-vdW and 0.29 (25%) in RPBE. In rev-vdW-DF2, all of them were too strong. RPBE's error is mostly that of NH₃ and two alkanes, which it binds too weakly or not at all. In rev-vdW-DF2, 7 differences between them of over 0.2 eV (0.61 on average) were 25% off, and 100% had the right sign. So rev-vdW-DF2 missed our pass mark (0.2 eV and 25%, with differences under 50% off and 85% right in sign). Trends between faces are barely tested. No measured case had a halogen, a precursor or a large ligand, or was on Mo or a compound.", "That check is of clean faces. Among spectators only two values were checked, water's binding among O on Ru and CO's barrier to burning among O on Rh (with 0.44 of a layer, against the measured 0.5), and the mean absolute error was 0.18 eV (20% of the mean size) in rev-vdW-DF2, 0.33 (37%) in r²SCAN+rVV10, 0.18 (21%) in optB88-vdW and 0.27 (30%) in RPBE. These are too few for a pass.", "A lower arrangement may exist. A fragment that is no step's reactant has seldom had such a start.", "Of 161 random states and tops on covered faces, a search twice as long from another seed found one lower by over 0.1 eV for 29 (18%), by 1.12 eV at most, and only a higher one for 25. It found one for 1 of the 2 that had none.", "In 14 random cases with no spin in the narrower cells, VASP's r²SCAN+rVV10 gave the saddles' heights over their two ends within 0.008 eV of this program's on average (1.0% of their mean size), and 0.04 eV at worst."], "search": "The learned potential PET-MAD relaxed 73 starts, and then 32 changes to the lowest. Some were set aside, as it bonded to a spectator (5 starts); it broke up (1 start). Another learned potential relaxed the lowest again. DFT relaxed 4 of the proposed structures.", "reaction": "CH4(g) + H2O(g) → HCO* + 2.5 H2(g)", "its_energy_eV": {"covered": {"rev-vdW-DF2": 0.18, "r²SCAN+rVV10": 0.23, "optB88-vdW": 0.15, "RPBE": 0.96, "range": "0.81 eV, 213% of their mean size (0.08 eV without RPBE)", "signs": "agree"}, "clean": {"rev-vdW-DF2": 0.19, "r²SCAN+rVV10": 0.25, "optB88-vdW": 0.16, "RPBE": 0.96}}, "rise_from_the_clean_face_eV": {"rev-vdW-DF2": -0.01, "r²SCAN+rVV10": -0.02, "optB88-vdW": -0.01, "RPBE": 0.0, "range": "0.02 eV, of values near zero (0.01 eV without RPBE)", "signs": "too near zero to tell"}, "in_rev-vdW-DF2": {"bonded": "C to 3 Mo; O to 2 Mo", "bonded_on_the_clean_face": "C to 3 Mo; O to 2 Mo", "bonds_to_the_slab_Å": {"C1–Mo(s)": [2.13, 2.33, 2.39], "O3–Mo(s)": [2.08, 2.16]}, "own_bonds_Å": {"C1–H2": 1.1, "C1–O3": 1.44}, "bader_charge_e": -1.21, "bader_charges_e": {"C1": -0.22, "H2": 0.04, "O3": -1.04}, "work_function_eV": {"the_layer_alone": 3.99, "with_it": 3.97}, "wavenumbers_cm-1": "167 286 331 408 480 645 837 1159 2928", "to_the_nearest_spectators_Å": ["O3–H(l) 3.10", "H2–H(l) 4.30"], "structure_Å": "C1 0.00 0.00 1.41; H2 -0.42 0.29 2.39; O3 1.43 -0.10 1.50; Mo(s) -0.61 -1.39 -0.09; Mo(s) -1.38 1.24 -0.09; Mo(s) 1.29 1.29 -0.05; Mo(s) 2.22 -1.34 -0.08; H(l) 4.07 -1.28 2.59; H(l) -2.62 3.98 2.14"}, "notes": ["Some of the clean face's values are from a cell of another width."], "run_times": ["a search for a fragment's layers with the learned potential PET-MAD (175 atoms): 1,630 s on 16 vCPUs (AMD EPYC).", "anneals by molecular dynamics, and relaxations with a learned potential, and not DFT (130 atoms): 56 s on one shared H100.", "relaxations with a learned potential, and not DFT, 2 runs (130 to 133 atoms): 1 to 2 s each on one shared H100.", "rev-vdW-DF2 relaxation of a slab in our DFT code, 8 runs (130 to 133 atoms): 280 to 1,168 s each on 16 vCPUs (AMD EPYC, Intel Xeon).", "rev-vdW-DF2 single point on a slab in our DFT code, with a search for lower electronic states, 3 runs (130 to 133 atoms): 67 to 1,179 s each on 16 vCPUs (AMD EPYC, Intel Xeon).", "a search for a fragment's poses with the learned potential PET-MAD (103 atoms): 127 s on 16 vCPUs (Intel Xeon).", "a search for a fragment's poses among spectators with the learned potential PET-MAD (133 atoms): 705 s on 16 vCPUs (AMD EPYC).", "r²SCAN+rVV10 single point on a slab in our DFT code, with a search for lower electronic states, 2 runs (130 to 133 atoms): 367 to 1,005 s each on 16 vCPUs (AMD EPYC, Intel Xeon).", "optB88-vdW single point on a slab in our DFT code, with a search for lower electronic states, 2 runs (130 to 133 atoms): 108 to 258 s each on 16 vCPUs (AMD EPYC, Intel Xeon).", "RPBE single point on a slab in our DFT code, with a search for lower electronic states, 2 runs (130 to 133 atoms): 120 to 199 s each on 16 vCPUs (Intel Xeon).", "rev-vdW-DF2 force constants of an adsorbate by finite differences in our DFT code (133 atoms): 637 s on 16 vCPUs (AMD EPYC)."]}